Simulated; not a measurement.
{"material": "amorphous Hf₉₀Zr₁₀ oxide", "nominal_atomic_percent": {"Hf": 30.0, "O": 66.67, "Zr": 3.33}, "how_its_cells_were_made": "The learned potential PET-MAD-S 1.6 cooled 6 melts of about 100 atoms (starting temperature 4200 to 4500 K) at 92 to 290 K/ps, with its pressure corrected to DFT's, to 45% of their starting temperature, and then to 300 K in a few ps. VASP, in r²SCAN+rVV10 without spin, then relaxed each glass's atoms and volume at 0 K. Springs kept the hot anions from pairing. So fast a quench leaves more disorder than a real glass has, and the composition may really crystallise or unmix.", "cells": 6, "density": {"method": "The volume that VASP's r²SCAN+rVV10 gave after the learned potential's quench.", "known_error": "It was 4% from the measured density (root mean square) in 45 oxide glasses and dense films.", "g_per_cm3": 9.16}, "thermal_conductivity": {"method": "Calculated by the harmonic theory of Allen and Feldman, in r²SCAN+rVV10 without spin, by our plane-wave PAW DFT code. That relaxed each cell's atoms again at its volume, to 0.003 eV/Å, and found its force constants by perturbation theory, at 500 eV and Γ. They were interpolated to 4×4×4 wavevectors, with the long-ranged forces of the Born charges. A mode's diffusivity sums its couplings to the others by the heat flux, and we gave that sum's delta function a Gaussian's standard deviation of 1.1 to 1.2 meV, which is four spacings of the lower half of the modes. The modes have Bose–Einstein statistics, and the structure is frozen at every temperature. Anharmonicity, the long free paths of sound waves, any electrons' heat and a film's interfaces are left out.", "known_error": "It usually reads low, and it failed its check on films. For about 55 bulk oxide glasses at room temperature, it gave a median 0.8 of the measured value, and 0.65 to 1.1 for eight in ten. About a quarter of those were measured as diffusivities, which we multiplied by our own heat capacities. For 19 oxide and nitride films the median was 0.8 too, but that range was 0.5 to 1.6, and it predicted the changes between one laboratory's films no better than assuming none. In–Zn and In–Ga–Zn oxides read 0.45 to 0.75, and no oxide of Hf or Zr could be checked. Other temperatures are nearly unchecked, and the cold values can be much lower still, as Si₃N₄'s was at 100 K.", "numerical_tests": "In tests on three to fourteen oxide cells each, other k-points, a higher cutoff or HSE06 moved the value at 300 K by under 2%. Twice the atoms moved Al₂O₃'s by 2%, and SiO₂'s by −1 ± 8%. VASP's force constants, with our own sum, agreed within 3% in two cells.", "at_300_k_w_per_m_k": 0.883, "its_standard_error_over_the_cells": 0.01, "by_cell_at_300_k_w_per_m_k": {"1": 0.903, "2": 0.884, "3": 0.897, "4": 0.853, "5": 0.907, "6": 0.854}, "thermal_diffusivity_at_300_k_mm2_per_s": 0.343, "by_temperature_w_per_m_k": {"100 K": 0.425, "150 K": 0.592, "200 K": 0.721, "250 K": 0.815, "300 K": 0.883, "400 K": 0.968, "500 K": 1.02, "600 K": 1.04}}, "minimum_thermal_conductivity": {"method": "Cahill and Pohl's formula, for comparison, with the speeds of sound from Voigt's averages of VASP's r²SCAN+rVV10 elastic constants. For those a learned potential proposed how the ions follow a strain.", "known_error": "For about 75 oxides and nitrides, the value at 300 K was a median 1.0 times the measured one, and 0.7 to 1.6 for eight in ten. Such cells' Young's moduli average about a fifth under the measured ones, so the speeds are probably a tenth low.", "longitudinal_and_transverse_speeds_km_per_s": [4.8, 2.5], "at_300_k_w_per_m_k": 0.93, "at_high_temperature_w_per_m_k": 1.0}, "thermodynamics": {"method": "Our harmonic sums over the same r²SCAN+rVV10 modes of our DFT code, at constant volume.", "known_error": "They weren't checked against measurements. They leave out anharmonicity, expansion, the glass transition and the configurational entropy.", "heat_capacity_j_per_g_k": {"100 K": 0.118, "150 K": 0.176, "200 K": 0.222, "250 K": 0.256, "300 K": 0.281, "400 K": 0.313, "500 K": 0.331, "600 K": 0.342}, "vibrational_entropy_at_300_k_j_per_k_and_mole_of_atoms": 20.3, "zero_point_energy_mev_per_atom": 67.5}, "vibrations": {"method": "Our sums over the same harmonic r²SCAN+rVV10 modes and Allen–Feldman diffusivities of our DFT code, with the cells pooled. A participation ratio is 1 where all atoms share a mode's energy equally.", "known_error": "They weren't checked against measurements. In four cells of various glasses, VASP's wavenumbers agreed within about 5 cm⁻¹ (root mean square). So small a cell describes the lowest band poorly, and overstates a localised mode's participation ratio.", "columns": ["per cent of the modes", "their mean diffusivity in mm²/s", "per cent of the conductivity at 300 K", "their mean participation ratio at Γ", "per cent of the infrared intensity at Γ, by the Born charges of every cell"], "by_wavenumber_per_cm": {"0 to 50": [1.8, 0.752, 5.3, 0.17, 0.2], "50 to 100": [8.1, 0.462, 14.3, 0.24, 0.8], "100 to 150": [10.2, 0.395, 15.1, 0.26, 1.5], "150 to 200": [9.0, 0.355, 11.5, 0.32, 3.5], "200 to 250": [8.0, 0.269, 7.5, 0.35, 6.0], "250 to 300": [7.0, 0.271, 6.3, 0.36, 13.9], "300 to 350": [6.6, 0.303, 6.3, 0.34, 14.8], "350 to 400": [6.8, 0.333, 6.7, 0.35, 16.2], "400 to 450": [7.1, 0.332, 6.5, 0.34, 10.2], "450 to 500": [7.1, 0.313, 5.7, 0.33, 10.2], "500 to 550": [6.8, 0.29, 4.6, 0.32, 7.5], "550 to 600": [5.9, 0.287, 3.6, 0.3, 5.8], "600 to 650": [4.0, 0.3, 2.3, 0.27, 2.9], "650 to 700": [3.4, 0.32, 1.9, 0.29, 1.9], "700 to 750": [3.5, 0.27, 1.5, 0.23, 1.8], "750 to 800": [2.8, 0.195, 0.7, 0.17, 1.5], "800 to 850": [1.6, 0.108, 0.2, 0.08, 1.1], "850 to 900": [0.2, 0.057, 0.0, 0.03, 0.2]}}, "dielectric_response": {"method": "Perturbation theory in r²SCAN+rVV10 by our DFT code, on a shifted 2×2×2 mesh, with the ions' part from the harmonic modes at Γ. One soft mode can dominate that part in a cell, so these are medians over every cell.", "known_error": "These weren't themselves checked against measurements. In 356 oxide cells both constants were a median 2% above those of a method in VASP, whose static constant erred by about 25% against measured oxides. That one was 1.6 to 1.8 times too high for five of nine films with much La or Zr, and only 0.4 to 0.6 of the four highest measured constants, those of Nb₂O₅, SrTa₂O₆, LaLuO₃ and a bismuth borate.", "electronic_dielectric_constant": 4.49, "static_dielectric_constant": 22.4, "mean_born_charges_e": {"Hf": 5.02, "O": -2.52, "Zr": 5.21}}, "notes_on_the_results": {"remarks": ["1 of the 6 melts showed Bragg peaks at first, and ended amorphous only when cooled again, faster."]}, "run_times": ["r²SCAN+rVV10 relaxation, perturbation theory with a field and Allen–Feldman sums in our DFT code, 6 runs (99 to 102 atoms): 795 to 970 s each on 16 vCPUs (AMD EPYC)."]}